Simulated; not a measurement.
{"formula": "YSiO2N", "space_group": "Cmcm", "property": "effective masses", "method": {"name": "r²SCAN without spin–orbit coupling or phonons, as the bare bands' conductivity masses, averaged over each edge's carriers at 300 K", "program": "The DFT code and BoltzTraP2 26.3.1", "known_error": "In our tests against HSE06 with spin–orbit coupling, r²SCAN's mean masses were 8% off for the electrons of 12 semiconductors and 13% off for the holes of nine, which were mostly too light."}, "notes": ["A carrier's mass is the harmonic mean over directions.", "The distance to the next band is the least at one k-point, among the states within 0.1 eV of the edge.", "The remaining notes are on the crystal's structure and ground state.", "The gap in r²SCAN is typically 20 to 30% too narrow, by our tests."], "structure": {"cell": {"a": 12.176, "b": 6.983, "c": 9.139}, "sites": [["Y", "4a", 0, 0, 0], ["Y", "8e", 0.3253, 0, 0], ["Si", "4c", 0, 0.4146, 0.25], ["Si", "8g", 0.1228, 0.7866, 0.25], ["O", "8f", 0, 0.3027, 0.0913], ["O", "16h", 0.1801, 0.155, 0.5945], ["N", "4c", 0, 0.9009, 0.25], ["N", "8g", 0.1186, 0.5437, 0.25]], "relaxed_in": "r²SCAN", "starting_structure": "a calculated one from the Open Quantum Materials Database"}, "values": {"electron_mass_mₑ": 0.53, "electron_masses_by_direction_mₑ": {"along a": 0.48, "along b": 0.52, "along c": 0.59}, "electron_density_of_states_mass_mₑ": 0.52, "effective_density_of_conduction_states_at_300_K_per_cm3": 9.4e+18, "conduction_bottom_at": "Γ", "distance_to_the_next_conduction_band_eV": 0.63, "hole_mass_mₑ": 1.4, "hole_masses_by_direction_mₑ": {"along c": 0.66, "along b": 2.3, "along a": 3.9}, "hole_density_of_states_mass_mₑ": 1.6, "effective_density_of_valence_states_at_300_K_per_cm3": 5.2e+19, "valence_top_at": "Γ", "distance_to_the_next_valence_band_eV": 0.22}, "ground_state": {"method": "r²SCAN", "program": "dft", "energy_above_hull_meV_per_atom": 3, "magnetic_order": "none"}, "run_times": {"this_property": ["r²SCAN single point with band energies, 5 runs (30 atoms, 32 k-points): from 13 s (bands at 34 k-points) to 33 s (bands at 320 k-points) on 16 vCPUs (AMD EPYC), summing to 2.2 min.", "BoltzTraP2, band interpolation and Boltzmann transport (30 atoms, 5 bands, 421 irreducible k-points): 4 s on 4 vCPUs (Intel Xeon).", "Together these used 35 vCPU-minutes."]}}